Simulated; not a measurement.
{"formula": "MgMnB2O5", "space_group": "P-1", "property": "lattice thermal conductivity", "of": {"temperature_K": 600}, "method": {"name": "the phonons' Boltzmann equation with three-phonon, four-phonon and isotope scattering but none by spins, and wave-like tunnelling between branches, on forces from r²SCAN+U", "program": "The DFT code, phono3py 4.13 and FourPhonon 1.3, with our own scripts for the force constants", "known_error": "In our test of r²SCAN near 300 K on 7 crystals with such strongly damped phonons, it was typically a factor of 1.4 from the measured value, and mostly too low. None of those was a metal or a magnet, or held hydrogen."}, "notes": ["The crystal is taken as perfectly ordered, and any mixing of its elements on one kind of site, as in a solid solution, would usually lower the conductivity, and greatly if their masses differ widely.", "The conductivity is a mean over directions, for the perfect lattice as it is at 0 K, whether or not that survives to this temperature.", "The force constants were fitted to the forces in 70 randomly displaced supercells, with Born charges found by perturbation theory with PBEsol+U, on the crystal as relaxed in that, with a U of 3.9 eV on Mn.", "The forces are those of the antiferromagnetic state that was calculated, at 0 K. Heat that the spins carry is left out, and so is their scattering of phonons. That scattering would lower the lattice's part, above all where the spins are disordered. In our test at 300 K, MnF₂, MnO and MnTe, and NiO and Fe₂O₃ with a U, came out at 0.7 to 1.4 times their measured conductivities, but Cr₂O₃ at 3.4 times.", "The strongest bonds set the cubic forces' share, which says little of a loosely held atom.", "The carriers' medians are weighted by the heat that each mode carries, and that of the free path needn't be the product of the other two. These medians follow whichever modes still carry the heat, so more scattering can raise them.", "Branches are counted from the lowest at each wavevector.", "The phonons' mesh has 385 wavevectors, and a listed mode's share of the heat is that of all its equivalent wavevectors together. The modes nearest Γ also stand for the longer waves that the mesh misses, so their shares, and those of the lowest frequencies, depend on the mesh. The four-phonon rates are sampled at random, so the lifetime and share of a mode that is scattered mostly that way can be far off.", "Tunnelling between branches is in the conductivity, and is left out of the shares of the heat and of the medians.", "An element's sites are numbered in the order in which the structure lists them.", "The heat capacity and the diffusivity too are the vibrations' alone.", "Wavevectors q are in the reciprocal axes of the conventional cell.", "The remaining notes are on the crystal's structure and ground state.", "In our tests on oxides of divalent Mn or Ni, the gap in r²SCAN with a U was mostly too narrow, by up to 1.8 eV.", "r²SCAN+U can choose the wrong magnetic order, or give one to a crystal that really has none."], "caution": "Some of these results are doubtful; see the notes after them.", "values": {"conductivity_W_per_m_K": 2.9, "conductivity_by_axis_W_per_m_K": {"a": 3.2, "b": 2.8, "c": 2.6}, "principal_conductivities_W_per_m_K": [2.4, 2.8, 3.4], "isotopically_pure_conductivity_W_per_m_K": 2.9, "conductivity_in_100_nm_grains_W_per_m_K": 2.5, "conductivity_by_axis_within_one_100_nm_grain_W_per_m_K": {"a": 2.9, "b": 2.5, "c": 2.2}, "frequency_below_which_heat_is_carried_in_100_nm_grains_cm-1": {"50%": 92, "90%": 348}, "percent_of_heat_by_the_lowest_three_branches_in_100_nm_grains": 62, "lattice_thermal_diffusivity_mm2_per_s": 0.82, "isochoric_heat_capacity_MJ_per_m3_K": 3.5, "heat_carriers": {"median_free_path_nm": 9.3, "median_speed_km_per_s": 3.6, "median_lifetime_ps": 2.2, "percent_of_heat_capacity_that_carries_half_the_heat": 0.64}, "frequency_below_which_heat_is_carried_cm-1": {"50%": 80, "90%": 310}, "percent_of_heat_by_frequency_cm-1": {"0 to 100": 61, "100 to 200": 22, "200 to 300": 7, "300 to 400": 4, "400 to 500": 1, "500 to 600": 0, "over 600": 5}, "percent_of_heat_by_branch": {"1": 23, "2": 27, "3": 18, "4": 3, "5": 3, "6": 3, "7 to 54": 23}, "modes_that_carry_the_most_heat": [{"branch": 3, "at": "q = (0, 0, 1/5)", "equivalent_wavevectors": 2, "frequency_cm-1": 64, "speed_km_per_s": 8.4, "lifetime_ps": 7.0, "percent_of_heat": 4.2}, {"branch": 2, "at": "q = (1/11, 0, −1/5)", "equivalent_wavevectors": 2, "frequency_cm-1": 48, "speed_km_per_s": 4.3, "lifetime_ps": 14, "percent_of_heat": 2.6}, {"branch": 3, "at": "q = (1/11, 0, 0)", "equivalent_wavevectors": 2, "frequency_cm-1": 64, "speed_km_per_s": 6.4, "lifetime_ps": 4.9, "percent_of_heat": 2.5}, {"branch": 2, "at": "q = (0, 0, 1/5)", "equivalent_wavevectors": 2, "frequency_cm-1": 33, "speed_km_per_s": 4.7, "lifetime_ps": 13, "percent_of_heat": 2.4}, {"branch": 2, "at": "q = (0, 1/7, 0)", "equivalent_wavevectors": 2, "frequency_cm-1": 39, "speed_km_per_s": 5.1, "lifetime_ps": 9.7, "percent_of_heat": 2.4}, {"branch": 1, "at": "q = (0, 1/7, 0)", "equivalent_wavevectors": 2, "frequency_cm-1": 24, "speed_km_per_s": 3.2, "lifetime_ps": 23, "percent_of_heat": 2.3}, {"branch": 2, "at": "q = (1/11, 0, 1/5)", "equivalent_wavevectors": 2, "frequency_cm-1": 53, "speed_km_per_s": 4.3, "lifetime_ps": 11, "percent_of_heat": 2.0}, {"branch": 2, "at": "q = (1/11, 0, 0)", "equivalent_wavevectors": 2, "frequency_cm-1": 37, "speed_km_per_s": 4.6, "lifetime_ps": 6.9, "percent_of_heat": 1.8}], "heat_capacity_weighted_anharmonic_linewidth_percent_of_frequency": 4.6, "cubic_forces_at_classical_thermal_displacements_percent_of_harmonic": 19, "four_phonon_percent_of_heat_carrying_phonons_scattering": 19, "tunnelling_percent_of_conductivity": 25}, "structure": {"cell": {"a": 3.18, "b": 6.181, "c": 9.411, "alpha": 104.24, "beta": 89.98, "gamma": 92.13}, "sites": [["Mg", "2i", 0.2316, 0.3699, 0.0987], ["Mn", "2i", 0.2527, 0.7826, 0.6375], ["B", "2i", 0.3168, 0.3196, 0.6536], ["B", "2i", 0.3256, 0.8793, 0.165], ["O", "2i", 0.2117, 0.0905, 0.174], ["O", "2i", 0.2432, 0.2822, 0.5085], ["O", "2i", 0.2644, 0.52, 0.7512], ["O", "2i", 0.2645, 0.6953, 0.0519], ["O", "2i", 0.4681, 0.1407, 0.7044]], "relaxed_in": "r²SCAN+U (U = 1.7 eV on Mn)", "starting_structure": "a calculated one from the Materials Project"}, "ground_state": {"method": "r²SCAN+U", "program": "dft", "energy_above_hull_meV_per_atom": 0, "magnetic_order": "antiferromagnetic"}, "notes_on_the_results": {"notes": ["The direction of the lowest principal value lies 36° from c.", "The conductivity would be 20% higher without four-phonon scattering, and 1% lower in the relaxation-time approximation.", "Our own correction for the longest sound waves, which phono3py's mesh samples poorly, gives 12% of the conductivity.", "The grains' walls are taken to scatter every phonon. The conductivity in grains includes 0.72 W/(m K) of tunnelling, which was calculated again with the walls' scattering added to the modes' widths. The values by axis within one grain include tunnelling.", "Tunnelling isn't calculated again for the mean values without four-phonon scattering and with one isotope of each element, but is held at 0.72 W/(m K).", "By the fitted force constants, the lowest optical mode at Γ is 94 cm⁻¹, moving the atoms mostly along a, with 45% of its kinetic energy on O (21% on O2), 41% on Mn and 11% on Mg; and the lowest mode of the waves that double the cell, at q = (0, 0, 1/2), is 52 cm⁻¹, with 49% of its kinetic energy on O (14% on O1 and 14% on O4), 20% on Mg, 20% on Mn and 11% on B. A mode can be low because its atoms are heavy, so these shares needn't show which atom is held most loosely.", "At 600 K its phonons are strongly damped. Heat then also shifts their frequencies, which is left out, and can change the value by a third or more.", "A separate calculation of its harmonic spectrum, by frozen waves, found no imaginary mode at its own wavevectors."]}, "run_times": {"this_property": ["Drawing of randomly displaced supercells: 5 s on 4 vCPUs (AMD EPYC).", "r²SCAN+U single point, 74 runs (spin-polarised): from 15 s (108 atoms, 4 k-points) to 79 s (180 atoms, 6 k-points) on 16 vCPUs, summing to 46 min.", "PBEsol+U single point, 2 runs (36 atoms, spin-polarised): 6 s (32 k-points) and 28 s (120 k-points) on 16 vCPUs (AMD EPYC).", "PBEsol+U relaxation (36 atoms, 32 k-points, spin-polarised, 5 steps): 19 s on 16 vCPUs (AMD EPYC).", "PBEsol+U single point with band energies, 2 runs (36 atoms, 120 k-points, spin-polarised): 24 s (bands at 14 k-points) and 54 s (bands at 116 k-points) on 16 vCPUs (AMD EPYC).", "PBEsol+U DFPT permittivity and Born charges with their ground state (36 atoms, 32 k-points, further k-points of its own for the field's response, spin-polarised): 86 s on 16 vCPUs (AMD EPYC).", "phono3py and FourPhonon, phonon Boltzmann transport with three-phonon scattering and randomly sampled four-phonon processes, after a fit of force constants to given forces (18 atoms, 385 three-phonon q-points): 14 min on 16 vCPUs (AMD EPYC).", "Together these used 17 vCPU-hours."]}}